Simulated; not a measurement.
{"formula": "Ni3VTe4", "space_group": "P-43m", "property": "plasma frequency and Fermi velocity", "method": {"name": "r²SCAN", "program": "The DFT code and BoltzTraP2 26.3.1", "known_error": "In our tests on 28 metals, its plasma frequencies missed the measured ones by 13% in the median and were mostly too high, most of all in the magnets Fe and FeSn, at 1.7 and 2.6 times the measured."}, "notes": ["BoltzTraP2 interpolated the bands from 140 irreducible k-points. The sums over the Fermi surface are at 300 K, without spin–orbit coupling. The plasma frequency is Drude's, unscreened. All electrons are taken to have one mean free path λ, which isn't calculated. Correlations that make electrons heavier are left out.", "These are the figures of the magnetic order that is given, and can change much with that order.", "The remaining notes are on the crystal's structure and ground state.", "r²SCAN can give a metal moments that are too large, or that the real one lacks, and can choose the wrong order."], "structure": {"cell": {"a": 5.711}, "sites": [["Ni", "3c", 0, 0.5, 0.5], ["V", "1b", 0.5, 0.5, 0.5], ["Te", "4e", 0.2415, 0.2415, 0.2415]], "relaxed_in": "r²SCAN", "starting_structure": "a calculated one, made by putting other elements into a structure from the Materials Project or the Crystallography Open Database and relaxing it with the learned potential PET-OMat"}, "values": {"plasma_frequency_eV": 2.31, "rms_fermi_velocity_1e5_m_per_s": 3.29, "resistivity_times_mean_free_path_1e-16_ohm_m2": 31.6, "spin_polarisation_of_current_percent": -19}, "ground_state": {"method": "r²SCAN", "program": "dft", "energy_above_hull_meV_per_atom": 57, "magnetic_order": "ferromagnetic"}, "notes_on_the_results": {"notes": ["The mean plasma frequency is 1.47 eV for the majority spin and 1.78 eV for the minority spin, which add in squares. In these sums the two spins have 0.17 and 0.27 states per eV and atom, with root-mean-square velocities of 3.38 and 3.23 × 10⁵ m/s. With one relaxation time, the current's spin polarisation is 19%, in favour of the minority spin."]}, "run_times": {"this_property": ["r²SCAN single point with band energies (8 atoms, 432 k-points, bands at 28 k-points, spin-polarised): 68 s on 4 vCPUs (Intel Xeon).", "r²SCAN single point with band energies, 4 runs (8 atoms, 432 k-points, spin-polarised): from 27 s (bands at 55 k-points) to 65 s (bands at 320 k-points) on 16 vCPUs, summing to 2.9 min.", "BoltzTraP2, band interpolation and Boltzmann transport, 3 runs (8 atoms, 9 bands): from 3 s (28 irreducible k-points) to 4 s (140 irreducible k-points) on 4 vCPUs (Intel Xeon), summing to 10 s.", "Together these used 51 vCPU-minutes."]}}